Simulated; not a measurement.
{"formula": "CaZn2Sb2", "space_group": "P-3m1", "property": "point defect", "of": {"defect": "Al on Zn's site"}, "method": {"name": "DD-RSH-CAM supercell at one k-point, with the atoms held where r²SCAN+rVV10 left them after a search in PBEsol, and corrected for its size", "program": "VASP 6.6.1, with our DFT code for the band gap and the permittivities, and pydefect 0.10.1 for the correction", "known_error": "Seventeen donors' levels were 0.19 eV from measured ones on average, but the six deeper than 0.1 eV were 0.4 off and the worst 1.7."}, "notes": ["Those differ slightly, which adds to the error of any difference between the runs, and can by itself fail a check.", "Charges from +1 to −1 were calculated, in a supercell of 50 atoms whose images lie 10.7 Å apart. There, at one mean-value k-point, away from Γ, VASP relaxed eight defect structures with PBEsol, and then, with r²SCAN+rVV10, the best at each charge that the defect held. A relaxation stops, often at its first step in the second functional, once it is predicted to gain under 4 meV more in the first or 8 meV in the second, and that gain is counted. One that runs out of steps may have up to 50 meV left. The size correction (after Kumagai and Oba) uses a static permittivity of 19 to 22 by axis, from our DFT code's perturbation theory with r²SCAN. That functional gives this crystal a direct gap of only 0.16 eV, so the permittivity is a rough one, from a coarse k-mesh that avoids the points of high symmetry.", "Only the nearest neighbours are listed, so longer bonds may be left out.", "A shallow level's depth isn't the hybrid's own, since the model takes its mass and permittivity from the study in r²SCAN.", "The remaining notes are on the crystal's structure and ground state.", "With spin–orbit coupling a gap in r²SCAN+rVV10 is usually too narrow, so it needn't be nearer the real one than the gap without."], "caution": "Some of these results are doubtful; see the notes after them.", "values": {"host_band_gap_eV": 0.58, "stable_charges": [1, 0], "further_charges_may_be_stable": true, "transition_levels": [{"charges": "+1/0", "above_valence_band_eV": 0.58, "below_conduction_band_eV": 0.0, "kind": "shallow donor"}]}, "structure": {"cell": {"a": 4.42, "c": 7.413}, "sites": [["Ca", "1a", 0, 0, 0], ["Zn", "2d", "1/3", "2/3", 0.3684], ["Sb", "2d", "1/3", "2/3", 0.7422]], "relaxed_in": "r²SCAN+rVV10", "starting_structure": "a measured one from the Crystallography Open Database"}, "ground_state": {"method": "r²SCAN+rVV10", "program": "our DFT code", "energy_above_hull_meV_per_atom": 0, "magnetic_order": "none"}, "notes_on_the_results": {"notes": ["VASP then ran DD-RSH-CAM on two of the defect's structures and on the perfect cell, with the atoms held. Those are the states that were stable in r²SCAN or might become so, and the hybrid hasn't tested any other charge. The valence-band top is the perfect cell's highest level, moved by r²SCAN's step from its k-point to the true top, and the gap of 0.6 eV is DD-RSH-CAM's by our DFT code. Spin–orbit coupling is left out, and may narrow that gap by up to a few tenths of an eV. DD-RSH-CAM's share of exact exchange falls from 100% at short range to 7% at long range, which is the inverse of the crystal's electronic permittivity, and is half way between at 0.4 Å.", "As the Fermi level rises through the gap, the defect's charge goes from +1 to 0. (+1/0) is shallow: no deeper state of its electron was found, and a hydrogen-like model with a calculated band mass of 0.17 free-electron masses binds it by under 0.01 eV. No negative state was found to be stable in the gap.", "Counting from the valence-band top, the study from r²SCAN+rVV10's energies, in HSE06's gap of 0.5 eV, has (+1/0) shallow, under 0.01 eV from the conduction-band bottom by a hydrogen-like model.", "At a charge of +1, it has 4 Sb at 2.68 to 2.71 Å and 3 Zn at 3.23 to 3.27 Å, where Zn had 4 Sb at 2.68 to 2.77 Å and 3 Zn at 3.21 Å.", "In DD-RSH-CAM some of the charge is in a band at a charge of 0, so that state is left out.", "At a charge of −1 the extra electrons spread widely from each of the search's usual starting structures that settled in PBEsol, whose conduction band lies too low. So three distorted starting structures were relaxed again at a k-point where that band lies 0.48 eV higher. None gave a settled structure with those electrons localised in the gap. A DX centre isn't ruled out.", "These further numbers aren't settled. A state at a charge of 0 isn't counted, since some of the charge is in a band. If it is counted, then by DD-RSH-CAM's own states, at +1 and 0, (+1/0) lies 0.12 eV inside the conduction band. The energy of so spread an electron depends on the cell. At its one k-point, the perfect crystal's lowest empty level lies 0.42 eV above the conduction-band bottom, and the electron gains up to 0.13 eV by exchange with itself.", "The remaining notes are on the crystal's structure and ground state.", "In r²SCAN+rVV10, a gap as narrow as this crystal's is often half the real one, or less."]}, "run_times": {"this_property": ["Our DFT code, r²SCAN DFPT permittivity and Born charges with their ground state (5 atoms, 375 k-points, 1,458-point k-mesh for the density and further k-points of its own for the field's response): 40 s on 16 vCPUs (AMD EPYC).", "Our DFT code, RPA@r²SCAN dielectric matrix at one q-point with its ground state (5 atoms, 9 k-points, 1,126 empty bands, 150 eV screening cutoff): 12 s on 16 vCPUs (AMD EPYC).", "Our DFT code, DD-RSH-CAM single point (5 atoms, 144 k-points): 25 s on 16 vCPUs (AMD EPYC).", "Our DFT code, DD-RSH-CAM's screened stand-in single point with band energies (5 atoms, 144 k-points, bands at 4 k-points): 43 s on 16 vCPUs (AMD EPYC).", "Our DFT code, r²SCAN single point, 2 runs (5 atoms): 6 s (75 k-points) and 7 s (375 k-points) on 4 vCPUs (AMD EPYC).", "Our DFT code, r²SCAN single point with band energies, 3 runs (5 atoms, 240 k-points): from 7 s (bands at 3 k-points) to 18 s (bands at 139 k-points) on 4 vCPUs, summing to 33 s.", "Our DFT code, HSE06 single point (5 atoms, 144 k-points): 20 s on 16 vCPUs (AMD EPYC).", "Our DFT code, HSE06 single point with band energies (5 atoms, 144 k-points, bands at 4 k-points): 43 s on 16 vCPUs (AMD EPYC).", "Our DFT code, r²SCAN single point with band energies (5 atoms, 196 k-points, bands at 4 k-points): 7 s on 4 vCPUs (AMD EPYC).", "Our DFT code, r²SCAN DFPT permittivity and Born charges with their ground state (5 atoms, 75 k-points): 2.3 min on 4 vCPUs (AMD EPYC).", "Our DFT code, r²SCAN DFPT Γ-point phonons with their ground state (5 atoms, 75 k-points): 4.5 min on 4 vCPUs (AMD EPYC).", "pydefect, finite-size charge corrections, 8 runs: 2 to 3 s each on 4 vCPUs (AMD EPYC), summing to 18 s.", "Its runs, timed or not, include those on the perfect crystal, and the semilocal search for the defect's structures."]}}